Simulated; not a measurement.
{"material": "amorphous SiO₂/largely crystalline HfO₂ with an oxide layer of 75% Ba and 25% Eu", "family": "dipole layers between amorphous silica and largely crystalline hafnia", "design": {"dopant": "Eu", "codopant": "Ba", "share": 75}, "added_cations_1e14_per_cm2": {"Ba": 5.44, "Eu": 1.81}, "method": "Learned potentials made this structure. NEP89 quenched the two films, and PET-MAD relaxed them, and then, with every mass set to 25 u, melted the middle of the stack at 5000 K, held it at 3200 K for 4.5 ps, cooled it to 1400 K in 9 ps and then to 100 K, and relaxed it. r²SCAN in VASP at 420 eV (PAW, Γ point, dipole correction) then relaxed it for up to 12 steps, towards 0.12 eV/Å. Atoms tagged 0 stayed where the potentials put them, and those tagged 2 moved as one body. A threshold shift is the vacuum step of a blank, which is the same stack with a layer of HfO₂, less this stack's. The learned potential is poor for open 4f shells, so it melted Y in place of Eu, and only the DFT relaxation tells the two apart. There Eu is trivalent, with its 4f electrons held in the core, so their levels are left out of the gap. Our DFT code has no PAW file of Eu, Gd or Yb with 4f in the core, so VASP calculated these cells. The undoped ones are our DFT code's.", "check_against_measurements": "This method missed its check: for six elements, differences between mean shifts were 0.32 V off, where 0.25 was allowed and predicting no change gives 0.44. That supports a large change's direction, and not its size. The other quantities are unchecked. No measured shift was compared for Ba. No measured shift was compared for Eu.", "limits": "There is no silicon channel, gate metal or fixed charge, and the layer was put at the interface by hand. The potentials have no explicit long-range electrostatics. PET-MAD's energies favour large dipoles more than r²SCAN's do, so it probably exaggerates differences between layers. The slab's free faces can set its gap. The melt's height is fixed by an assumed volume for each oxide, which the added thickness mostly repeats.", "note": "This is one small glass. Its step scatters from glass to glass by 0.6 to 1.2 V, depending on the layer, so only the mean of many is a prediction. A state's shares are of its weight inside VASP's PAW spheres, and another division would give other shares.", "zero_of_the_shifts": "The blank only adds HfO₂ to HfO₂, which should shift nothing, yet its vacuum step lies 0.26 ± 0.05 V from that of the stack with no layer, for an unknown cause. So the zero of these shifts is unsure by about that much, and those from the blank were mostly more negative than the measured ones.", "threshold_shift_of_all_cells_V": {"mean": -1.198, "standard_error": 0.086, "cells": 127, "mean_from_the_stack_with_no_layer": -0.934}, "r2SCAN": {"vacuum_step_hafnia_less_silica_eV": 0.233, "slab_gap_eV": 3.651, "highest_filled_state_shares": {"O": 0.88, "Si": 0.0, "Hf": 0.05, "Ba": 0.05, "Eu": 0.02}, "lowest_empty_state_shares": {"O": 0.54, "Si": 0.3, "Hf": 0.02, "Ba": 0.07, "Eu": 0.07}, "threshold_shift_V": -1.001, "largest_force_left_eV_per_angstrom": 0.218, "dopants": {"Ba": {"effective_coordination_number": 4.59, "oxygen_bond_angstrom": 2.596, "share_of_its_oxygens_on_Si": 0.52, "share_of_its_oxygens_on_Hf": 0.43}, "Eu": {"effective_coordination_number": 4.71, "oxygen_bond_angstrom": 2.255, "share_of_its_oxygens_on_Si": 0.2, "share_of_its_oxygens_on_Hf": 0.7}}, "Si_O_Si_bridges": 46, "oxygens_on_one_Si": 5, "O_O_bonds": 0}, "structure_from_the_learned_potentials": {"cell_angstrom": [10.5, 10.5, 30.0], "elements": "O Si Si O O Si Si O O Si O O O O O O Si Si O O O O O Si O O O O O Si O O Si Si Si O O O O O Si O Si O O Si O Si O O O O O O Si Si Si O Si O Si O O O O O Si Si Si O O O O O Hf O O O O O Hf O Hf O Hf O O O O Hf O O O O O Hf O Hf Hf O Hf O O Hf Hf O O O O Hf O O Hf O O Hf Hf O Hf Hf O Hf Hf O O O Hf O O O O Hf O Hf O O Hf Hf O O O O O O O O O O Ba O Ba Eu O O Eu Ba O Ba O Ba Ba", "tags": "10001001011011011111001100001111101001110010110010011001110010110010011122221221212122121122222112222121121211221221121211111121211221122211111111111111111111111", "positions_angstrom": [[0.928, 4.404, 10.503], [0.858, 0.258, 6.774], [0.683, 7.931, 6.426], [0.767, 7.976, 8.057], [3.666, 4.416, 13.638], [5.648, 7.048, 6.681], [1.409, 3.101, 6.839], [5.915, 0.27, 12.814], [6.904, 7.275, 5.629], [1.683, 1.641, 12.168], [2.304, 0.327, 12.898], [8.52, 2.298, 8.302], [1.246, 5.369, 12.974], [7.257, 2.478, 12.766], [2.857, 6.079, 8.146], [0.296, 1.169, 11.486], [1.553, 9.411, 13.345], [2.113, 4.245, 13.854], [7.202, 7.342, 11.299], [1.96, 9.087, 10.381], [10.346, 3.455, 6.581], [1.143, 9.414, 5.892], [1.577, 2.749, 13.334], [9.934, 10.283, 11.464], [4.306, 6.373, 6.025], [8.108, 4.556, 7.08], [7.948, 8.412, 7.713], [8.141, 2.042, 5.829], [8.428, 0.139, 11.897], [7.799, 2.663, 9.714], [0.028, 9.411, 12.715], [2.443, 8.231, 12.7], [5.682, 7.722, 10.568], [8.178, 8.204, 6.093], [7.032, 0.981, 11.991], [1.36, 10.481, 8.297], [1.685, 6.778, 5.898], [2.543, 2.308, 10.93], [6.284, 9.038, 9.703], [4.668, 8.222, 11.793], [8.206, 0.493, 6.382], [6.148, 6.028, 7.829], [8.516, 3.507, 12.434], [6.993, 0.261, 7.477], [2.356, 6.512, 10.844], [3.069, 8.133, 11.144], [1.627, 2.932, 8.426], [8.802, 3.104, 6.905], [10.024, 9.536, 10.014], [5.395, 8.51, 7.41], [6.852, 3.969, 9.331], [8.898, 3.025, 10.882], [5.206, 6.066, 10.311], [9.749, 0.4, 6.896], [2.838, 5.842, 6.552], [2.112, 3.483, 9.859], [8.374, 6.243, 11.033], [7.933, 5.014, 12.059], [6.639, 9.308, 8.146], [1.596, 1.596, 6.206], [0.942, 5.728, 11.446], [2.412, 4.269, 6.266], [3.92, 7.8, 9.645], [6.801, 1.565, 10.417], [9.667, 7.594, 5.903], [8.064, 9.692, 5.388], [3.639, 6.095, 9.588], [0.899, 9.18, 9.148], [7.376, 5.182, 8.398], [8.372, 5.948, 9.422], [10.003, 6.504, 11.324], [3.457, 4.401, 9.819], [4.591, 6.608, 22.801], [4.261, 8.357, 24.612], [3.112, 10.108, 24.186], [7.07, 4.858, 24.566], [8.588, 3.048, 18.811], [9.514, 8.361, 24.609], [7.112, 10.111, 22.606], [10.019, 1.494, 16.871], [0.449, 1.358, 23.08], [0.789, 6.473, 18.951], [5.705, 4.857, 23.088], [10.07, 8.09, 17.154], [3.115, 3.108, 24.184], [1.818, 4.863, 24.562], [5.788, 3.098, 19.117], [7.118, 6.602, 22.604], [6.129, 6.916, 18.873], [7.34, 10.06, 20.464], [4.588, 3.108, 22.793], [4.587, 10.111, 22.802], [9.84, 6.612, 22.796], [1.816, 1.358, 24.552], [9.513, 4.863, 24.612], [2.05, 10.069, 20.464], [3.41, 10.174, 18.934], [8.368, 6.608, 24.189], [5.704, 1.36, 23.091], [9.511, 1.354, 24.608], [8.367, 3.109, 24.194], [5.967, 10.071, 18.94], [1.863, 3.112, 22.6], [1.875, 3.108, 20.508], [5.003, 5.101, 19.011], [7.119, 3.109, 22.608], [3.222, 4.583, 20.153], [9.839, 3.112, 22.804], [0.64, 1.337, 20.883], [9.849, 1.334, 19.021], [9.833, 10.108, 22.791], [7.072, 8.358, 24.558], [9.822, 4.827, 19.14], [1.863, 10.105, 22.599], [1.868, 6.608, 22.6], [7.339, 3.056, 20.48], [7.353, 6.746, 20.559], [4.258, 1.363, 24.612], [4.541, 8.426, 18.794], [3.115, 6.607, 24.187], [0.693, 4.845, 20.948], [4.757, 1.223, 19.233], [2.173, 6.491, 20.374], [3.174, 1.564, 20.456], [4.008, 8.549, 16.896], [7.272, 7.995, 15.604], [0.454, 4.862, 23.085], [9.332, 4.937, 17.035], [1.82, 8.36, 24.556], [8.463, 1.332, 20.612], [0.739, 8.376, 20.874], [8.367, 10.107, 24.188], [7.069, 1.362, 24.567], [9.967, 8.401, 19.131], [6.003, 8.368, 20.998], [4.26, 4.854, 24.607], [0.453, 8.362, 23.081], [5.701, 8.359, 23.088], [8.449, 4.816, 20.65], [5.978, 1.31, 20.973], [5.932, 5.053, 20.849], [0.777, 10.151, 18.887], [8.543, 8.417, 20.72], [4.436, 1.685, 17.321], [0.695, 3.152, 18.857], [5.912, 5.007, 17.175], [9.373, 3.485, 13.768], [3.209, 8.275, 20.456], [1.825, 6.884, 16.535], [1.445, 9.246, 14.917], [2.34, 0.382, 16.751], [7.609, 6.511, 17.049], [1.578, 4.37, 15.376], [8.716, 6.65, 18.982], [10.194, 3.412, 15.829], [9.214, 9.658, 15.592], [3.544, 6.521, 18.692], [5.123, 3.836, 11.793], [8.722, 10.081, 18.792], [5.241, 8.782, 14.433], [6.465, 2.751, 16.557]]}, "structure_after_r2SCAN": {"cell_angstrom": [10.5, 10.5, 30.0], "elements": "O Si Si O O Si Si O O Si O O O O O O Si Si O O O O O Si O O O O O Si O O Si Si Si O O O O O Si O Si O O Si O Si O O O O O O Si Si Si O Si O Si O O O O O Si Si Si O O O O O Hf O O O O O Hf O Hf O Hf O O O O Hf O O O O O Hf O Hf Hf O Hf O O Hf Hf O O O O Hf O O Hf O O Hf Hf O Hf Hf O Hf Hf O O O Hf O O O O Hf O Hf O O Hf Hf O O O O O O O O O O Ba O Ba Eu O O Eu Ba O Ba O Ba Ba", "tags": "10001001011011011111001100001111101001110010110010011001110010110010011122221221212122121122222112222121121211221221121211111121211221122211111111111111111111111", "positions_angstrom": [[0.894, 4.438, 10.459], [0.858, 0.258, 6.774], [0.683, 7.931, 6.426], [0.767, 7.976, 8.057], [3.725, 4.314, 13.527], [5.648, 7.048, 6.681], [1.409, 3.101, 6.839], [5.715, 0.496, 12.618], [6.904, 7.275, 5.629], [1.616, 1.663, 12.142], [2.247, 0.316, 12.795], [8.52, 2.298, 8.302], [1.312, 5.373, 12.931], [7.34, 2.479, 12.734], [2.857, 6.079, 8.146], [0.204, 1.2, 11.484], [1.458, 9.42, 13.232], [2.172, 4.243, 13.819], [7.199, 7.377, 11.243], [1.936, 9.093, 10.382], [10.346, 3.455, 6.581], [1.143, 9.414, 5.892], [1.566, 2.747, 13.334], [9.856, 10.304, 11.381], [4.306, 6.373, 6.025], [8.108, 4.556, 7.08], [7.948, 8.412, 7.713], [8.141, 2.042, 5.829], [8.34, 0.101, 11.845], [7.819, 2.689, 9.696], [-0.031, 9.364, 12.55], [2.403, 8.231, 12.682], [5.672, 7.739, 10.565], [8.178, 8.204, 6.093], [6.999, 1.03, 11.917], [1.36, 10.481, 8.297], [1.685, 6.778, 5.898], [2.479, 2.317, 10.907], [6.257, 9.062, 9.692], [4.642, 8.257, 11.768], [8.206, 0.493, 6.382], [6.148, 6.028, 7.829], [8.54, 3.562, 12.37], [6.993, 0.261, 7.477], [2.33, 6.529, 10.817], [3.055, 8.142, 11.133], [1.627, 2.932, 8.426], [8.802, 3.104, 6.905], [9.988, 9.576, 9.926], [5.395, 8.51, 7.41], [6.852, 3.969, 9.331], [8.924, 3.075, 10.826], [5.19, 6.08, 10.305], [9.749, 0.4, 6.896], [2.838, 5.842, 6.552], [2.081, 3.505, 9.854], [8.361, 6.27, 11.01], [7.868, 5.03, 11.984], [6.639, 9.308, 8.146], [1.596, 1.596, 6.206], [0.929, 5.739, 11.43], [2.412, 4.269, 6.266], [3.896, 7.807, 9.634], [6.819, 1.592, 10.352], [9.667, 7.594, 5.903], [8.064, 9.692, 5.388], [3.621, 6.102, 9.596], [0.899, 9.18, 9.148], [7.376, 5.182, 8.398], [8.38, 5.959, 9.397], [9.986, 6.509, 11.332], [3.431, 4.413, 9.819], [4.278, 7.041, 22.307], [3.948, 8.79, 24.118], [2.799, 10.54, 23.692], [6.757, 5.291, 24.071], [8.35, 3.459, 18.361], [9.201, 8.793, 24.115], [6.799, 10.544, 22.112], [9.784, 1.709, 16.557], [0.136, 1.791, 22.585], [0.526, 6.924, 18.546], [5.392, 5.29, 22.593], [9.648, 8.432, 16.766], [2.802, 3.54, 23.689], [1.504, 5.296, 24.068], [5.507, 3.512, 18.623], [6.805, 7.035, 22.11], [5.88, 7.313, 18.412], [7.046, 10.486, 20.004], [4.275, 3.541, 22.298], [4.274, 10.543, 22.307], [9.527, 7.044, 22.302], [1.503, 1.791, 24.058], [9.2, 5.296, 24.118], [1.774, 10.479, 20.01], [3.179, 10.567, 18.547], [8.055, 7.041, 23.695], [5.39, 1.793, 22.596], [9.198, 1.786, 24.113], [8.054, 3.542, 23.7], [5.717, 10.496, 18.458], [1.55, 3.545, 22.105], [1.594, 3.534, 20.017], [4.733, 5.514, 18.534], [6.806, 3.541, 22.113], [2.925, 4.98, 19.659], [9.526, 3.545, 22.309], [0.344, 1.781, 20.395], [9.569, 1.701, 18.642], [9.52, 10.541, 22.297], [6.759, 8.79, 24.063], [9.546, 5.262, 18.767], [1.55, 10.538, 22.104], [1.554, 7.04, 22.105], [7.04, 3.469, 20.002], [7.053, 7.152, 20.102], [3.944, 1.795, 24.117], [4.297, 8.83, 18.464], [2.802, 7.04, 23.693], [0.395, 5.253, 20.466], [4.498, 1.631, 18.744], [1.91, 6.903, 19.945], [2.868, 2.015, 19.905], [3.747, 8.924, 16.569], [7.068, 8.467, 15.148], [0.141, 5.295, 22.59], [9.183, 5.412, 16.671], [1.507, 8.793, 24.062], [8.15, 1.757, 20.171], [0.437, 8.812, 20.434], [8.054, 10.54, 23.694], [6.756, 1.795, 24.072], [9.666, 8.806, 18.733], [5.67, 8.798, 20.487], [3.947, 5.286, 24.112], [0.14, 8.794, 22.587], [5.388, 8.792, 22.593], [8.132, 5.208, 20.215], [5.67, 1.734, 20.485], [5.626, 5.47, 20.37], [0.512, 10.524, 18.452], [8.22, 8.834, 20.278], [4.221, 1.996, 16.812], [0.44, 3.596, 18.322], [5.627, 5.429, 16.708], [9.458, 3.649, 13.637], [2.897, 8.692, 20.046], [1.568, 7.178, 16.217], [1.24, 9.36, 14.786], [2.092, 0.731, 16.358], [7.435, 6.951, 16.601], [1.69, 4.471, 15.333], [8.475, 7.042, 18.63], [10.16, 3.708, 15.809], [8.974, 10.066, 15.187], [3.296, 6.95, 18.321], [5.123, 3.724, 11.683], [8.451, 10.49, 18.401], [4.934, 9.152, 14.312], [6.17, 3.195, 16.051]]}, "run_times": ["melt and quench of 2 cells with the learned potential PET-MAD, 64 runs (161 atoms): 1,944 to 5,264 s each on 4 vCPUs (AMD EPYC, Intel Xeon).", "r²SCAN relaxation in VASP, 128 runs (161 atoms): 1,142 to 6,429 s each on 16 vCPUs (AMD EPYC, Intel Xeon).", "HSE06 single point in VASP, 4 runs (161 atoms): 1,401 to 2,580 s each on 16 vCPUs (AMD EPYC)."]}